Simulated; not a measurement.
{"material": "amorphous In₇₃Ga₂₇ oxide", "family": "amorphous oxide semiconductors", "design": {"base": "In", "second": "Ga", "second_percent": 27, "third": null, "third_percent": 0, "fourth": null, "fourth_percent": 0}, "nominal_atomic_percent": {"Ga": 10.8, "In": 29.2, "O": 60.0}, "method": "One cell of this glass, which learned potentials quenched from the melt and DFT then relaxed. One cell's values scatter about the glass's. Springs kept the hot anions from pairing. So fast a quench leaves more disorder than a real glass has, and the composition may really crystallise or unmix. VASP then calculated the cells in r²SCAN+rVV10 at one k-point, without spin. A cell counts as relaxed if no force is over 0.15 eV/Å. A learned potential proposes how the ions follow a strain or a field, and directions in which it slides are pinned. That can leave one cell's modulus a fifth too high. The moduli are Voigt's averages, an upper bound. Neighbours are counted within 1.32 times the cation's usual distance to its three nearest anions, and their means are over the cations. The mean bond length averages each kind of bond's median. The formation energy is from the elements' crystals and molecules, whose runs had their own cutoff and k-meshes, with no correction. The electrons' responses are plain r²SCAN's. ε∞ is from our DFT code, by perturbation theory on a 3×3×3 mesh, with the cells as VASP had relaxed them. The ions' part of κ is VASP's, with Born charges from a finite field at one k-point. The spectrum is VASP's, of independent electrons on a 3×3×3 mesh, with the empty bands raised by HSE06's shift. Tauc's line is fitted where α is 30,000 to 200,000 per cm, and no gap is given where it ends well below the cells' lowest transitions. The index is at 633 nm, from our DFT code's ε∞, with that spectrum's dispersion.", "check_against_measurements": {"summary": "Against measurements on dense films and bulk glasses of oxides and oxynitrides, this method's mean error, and its root-mean-square error in a change, were: density 1% low and 5% (45 cases); Young's modulus 18% low and 21% (29 cases); index 1% high and 3% (34 cases); dielectric constant κ 3% low and 37% (76 cases); Tauc gap 13% low and 23% (31 cases, and 1 with no value). Over amorphous materials of all sorts, they were 1% high and 2% for 50 bond lengths, and 1% high and 13% for 53 coordination numbers. No formation energy or thermal conductivity was compared. Those cases had ε∞ from VASP's finite field at one k-point, so the index and κ with our DFT code's ε∞ haven't been compared with measurements.", "properties": {"density": {"bar": "met", "least_change_taken_as_resolved": "12%"}, "Young's modulus": {"bar": "missed, with an error in a change of 21% (23% among films), against a bar of 11% and 64% for predicting no change", "least_change_taken_as_resolved": "26%"}, "refractive index": {"bar": "missed, with an error in a change of 4.1% among films, against a bar of 3.5% and 19% for predicting no change", "least_change_taken_as_resolved": "7%"}, "dielectric constant κ": {"bar": "missed, with an error in a change of 37% (45% among films), against a bar of 15% and 90% for predicting no change", "least_change_taken_as_resolved": "57%"}, "mean bond length": {"bar": "missed, with an error in a change of 2.7% among films, against a bar of 2% and 22% for predicting no change", "least_change_taken_as_resolved": "4%"}, "mean coordination number": {"bar": "missed, with an error in a change of 13% (15% among films), against a bar of 10% and 69% for predicting no change", "least_change_taken_as_resolved": "17%"}}}, "atoms_in_the_cell": {"Ga": 11, "In": 29, "O": 60}, "density_g_per_cm3": 6.289, "youngs_modulus_gpa": 100.244, "mean_coordination": 5.075, "mean_bond_length_angstrom": 2.08, "formation_energy_ev_per_atom": -1.821, "static_dielectric_constant": 13.298, "refractive_index": 2.121, "bulk_modulus_gpa": 86.206, "shear_modulus_gpa": 38.372, "electronic_dielectric_constant": 4.222, "hse06_gap_between_levels_at_gamma_ev": 2.223, "failures": [], "structure_from_the_learned_potential": {"cubic_cell_side_angstrom": 11.034, "positions_angstrom": {"Ga": [[9.638, 1.89, 10.68], [10.001, 4.802, 7.391], [3.282, 7.165, 5.21], [2.755, 8.345, 0.334], [4.2, 3.714, 2.984], [2.267, 6.127, 2.31], [6.398, 9.071, 4.668], [9.396, 7.292, 1.751], [5.349, 9.995, 9.731], [4.813, 7.119, 9.228], [7.867, 7.027, 8.612]], "In": [[2.27, 1.203, 3.902], [3.11, 1.082, 0.77], [10.975, 2.98, 2.475], [1.633, 6.825, 7.788], [0.02, 10.749, 1.185], [6.567, 6.249, 6.085], [1.511, 2.865, 8.834], [0.474, 8.819, 4.098], [5.922, 7.621, 1.333], [10.594, 9.644, 7.448], [9.322, 6.78, 5.129], [4.274, 4.496, 0.052], [6.285, 1.956, 0.513], [7.387, 0.001, 7.151], [5.585, 1.642, 5.254], [2.212, 10.285, 9.18], [7.624, 3.881, 3.433], [4.005, 4.733, 6.988], [4.035, 9.633, 3.134], [9.819, 2.099, 6.004], [8.539, 0.494, 2.959], [3.125, 10.146, 6.268], [8.223, 9.982, 10.652], [1.229, 4.013, 5.322], [4.476, 1.643, 8.635], [7.159, 3.596, 8.58], [10.512, 7.592, 10.054], [8.169, 4.806, 0.49], [0.714, 4.928, 0.006]], "O": [[4.888, 0.516, 10.681], [10.945, 3.101, 10.283], [9.4, 0.199, 6.823], [3.9, 8.179, 1.715], [8.034, 2.69, 10.375], [10.693, 8.254, 5.935], [3.699, 0.9, 5.468], [2.118, 7.27, 3.743], [2.22, 5.594, 6.152], [4.217, 2.794, 1.315], [6.985, 10.736, 9.085], [6.722, 10.855, 5.171], [4.212, 10.592, 8.187], [10.245, 7.346, 3.312], [5.203, 6.302, 10.818], [7.706, 5.599, 4.484], [3.229, 2.921, 7.557], [10.039, 6.105, 0.367], [8.997, 8.519, 8.928], [6.169, 7.506, 8.067], [1.879, 10.008, 0.321], [8.668, 6.198, 7.157], [0.371, 3.216, 7.148], [2.425, 4.211, 10.198], [6.014, 4.627, 7.24], [1.679, 6.91, 0.624], [3.796, 8.671, 9.844], [10.45, 5.025, 5.557], [0.051, 5.79, 8.719], [5.647, 3.248, 4.039], [6.187, 9.079, 2.87], [1.333, 10.789, 7.357], [2.54, 8.196, 6.554], [3.488, 6.137, 8.493], [8.331, 2.028, 4.374], [9.788, 8.822, 0.685], [1.348, 1.349, 1.915], [6.204, 1.766, 7.273], [0.885, 8.562, 8.923], [3.942, 5.348, 2.149], [2.465, 1.257, 9.77], [5.425, 3.14, 9.821], [7.421, 0.283, 1.222], [0.298, 2.242, 4.466], [9.798, 1.528, 1.505], [6.637, 3.799, 1.512], [1.158, 4.638, 2.059], [3.933, 0.534, 2.634], [7.558, 8.109, 5.618], [7.712, 6.647, 1.565], [10.027, 0.116, 10.279], [2.076, 10.112, 4.207], [8.85, 3.32, 7.415], [2.784, 3.278, 4.089], [4.653, 5.994, 5.32], [10.26, 10.325, 3.113], [4.528, 8.853, 5.03], [6.44, 8.83, 10.729], [7.855, 5.445, 9.586], [9.309, 4.19, 2.208]]}}, "structure_relaxed_by_dft": {"cubic_cell_side_angstrom": 11.011, "positions_angstrom": {"Ga": [[9.611, 1.862, 10.652], [9.985, 4.787, 7.39], [3.28, 7.163, 5.181], [2.741, 8.332, 0.334], [4.209, 3.723, 2.966], [2.25, 6.117, 2.303], [6.402, 9.058, 4.642], [9.371, 7.263, 1.767], [5.344, 9.959, 9.708], [4.792, 7.101, 9.195], [7.851, 7.019, 8.613]], "In": [[2.275, 1.216, 3.906], [3.097, 1.067, 0.773], [10.937, 2.946, 2.467], [1.616, 6.819, 7.749], [0.005, 10.713, 1.213], [6.548, 6.276, 6.087], [1.509, 2.853, 8.806], [0.472, 8.816, 4.114], [5.901, 7.573, 1.336], [10.563, 9.637, 7.472], [9.314, 6.783, 5.144], [4.26, 4.479, 0.027], [6.262, 1.943, 0.523], [7.364, 10.951, 7.105], [5.578, 1.657, 5.241], [2.212, 10.264, 9.16], [7.611, 3.905, 3.44], [3.991, 4.713, 6.927], [4.035, 9.625, 3.117], [9.8, 2.089, 5.996], [8.47, 0.465, 2.994], [3.121, 10.134, 6.253], [8.206, 9.948, 10.633], [1.217, 4.016, 5.287], [4.474, 1.629, 8.602], [7.134, 3.569, 8.547], [10.522, 7.582, 10.066], [8.146, 4.779, 0.485], [0.693, 4.907, 0.006]], "O": [[4.874, 0.494, 10.669], [10.919, 3.08, 10.261], [9.374, 0.191, 6.804], [3.89, 8.16, 1.712], [8.004, 2.672, 10.354], [10.697, 8.235, 5.964], [3.701, 0.913, 5.476], [2.107, 7.294, 3.72], [2.208, 5.601, 6.106], [4.191, 2.79, 1.301], [6.983, 10.696, 9.052], [6.752, 10.866, 5.079], [4.221, 10.558, 8.151], [10.235, 7.335, 3.328], [5.184, 6.283, 10.787], [7.679, 5.642, 4.471], [3.227, 2.916, 7.536], [10.001, 6.084, 0.369], [8.994, 8.503, 8.937], [6.153, 7.515, 8.035], [1.875, 10.002, 0.348], [8.657, 6.192, 7.153], [0.38, 3.214, 7.124], [2.405, 4.202, 10.176], [6.002, 4.622, 7.209], [1.64, 6.901, 0.608], [3.778, 8.655, 9.816], [10.423, 5.02, 5.542], [0.058, 5.775, 8.716], [5.652, 3.259, 4.034], [6.193, 9.05, 2.841], [1.326, 10.784, 7.344], [2.549, 8.191, 6.543], [3.473, 6.111, 8.448], [8.343, 2.056, 4.36], [9.776, 8.806, 0.71], [1.342, 1.338, 1.925], [6.21, 1.737, 7.251], [0.897, 8.548, 8.918], [3.941, 5.363, 2.132], [2.468, 1.252, 9.746], [5.411, 3.121, 9.792], [7.387, 0.265, 1.227], [0.306, 2.224, 4.459], [9.754, 1.489, 1.506], [6.61, 3.785, 1.518], [1.14, 4.622, 2.07], [3.954, 0.558, 2.642], [7.571, 8.155, 5.652], [7.684, 6.606, 1.584], [10.023, 0.088, 10.235], [2.076, 10.107, 4.199], [8.833, 3.302, 7.408], [2.805, 3.286, 4.099], [4.659, 5.99, 5.266], [10.213, 10.294, 3.148], [4.535, 8.854, 5.018], [6.436, 8.78, 10.706], [7.812, 5.425, 9.567], [9.287, 4.167, 2.198]]}}, "run_times": ["r²SCAN response to a field in our DFT code, 4 runs (100 atoms): 27 to 31 s each on one H100."]}